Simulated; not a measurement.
{"subject": "Diffusion of one Re adatom on Cu(100)", "series": ["Adatoms on Cu(100), in which the adatom changes", "Re adatoms on metals' fcc (100) faces, in which the substrate's metal changes"], "substrate": "The cell has Cu₈₀ and one adatom, in 10.07 × 10.07 Å at 90°, and is 22.6 Å high. It was cut from the fcc crystal (a = 3.561 Å in r²SCAN+rVV10), with close-packed rows along x, and its lowest 32 atoms are held. The clean slab was relaxed in each semilocal method, also from one random shake, which found nothing lower by over 0.02 eV. No other reconstruction was tried, whatever the real face does.", "method": {"r²SCAN+rVV10": "Plane-wave PAW in the DFT code, with a cutoff of 450 eV (the middle of a smooth one), 3 × 3 k-points centred on Γ, Gaussian smearing of 0.15 eV extrapolated to zero, and a dipole correction. Spin is collinear, with a free moment. Each site and saddle is converged to 0.03 eV/Å on DFT's own forces, and each saddle's DFT curvature along its path is negative or nearly zero, unless a doubt says otherwise. Forces had an SCF tolerance of 1e-6 eV an atom, which is looser than the default. Each energy had the default, and the program's search for lower electronic states.", "PBEsol": "Converged in the same way at its own lattice constant (+0.1%), with a cutoff of 420 eV. Its points began at r²SCAN+rVV10's, and it had no search of its own for other sites or paths.", "RPBE": "Converged in the same way at its own lattice constant (+3.2%), with a cutoff of 420 eV. Its points began at r²SCAN+rVV10's, and it had no search of its own for other sites or paths.", "search": "The learned potential PET-MAD-S v1.6.0 and then PET-OMat-S v1.0.0, corrected to this case's 17 r²SCAN+rVV10 points, proposed the structures. From 5 unlike places it found 1 site and traced 1 path between sites, and 2 exchanges with one surface atom, of which DFT followed the lowest if it came within about 0.6 eV of the hops. Every energy here is DFT's, but which sites a saddle joins, and the stability of each point in other directions, rest on that corrected potential.", "left_out": "The energies have no zero-point or thermal part, and no spin–orbit coupling. The cell is neutral, and the surface has no defects but those named."}, "known_errors": ["Against 87 measured barriers on flat faces, mostly of metals, r²SCAN+rVV10's median error is 26% (0.08 eV), more often too high than too low, which misses our mark of 20%. Between cases that share an adatom or a substrate and differ by over 0.1 eV, it has the right order in 169 of 186 pairs, with a mean error of 47% of the mean difference. The measurements have errors too, and those of different laboratories sometimes differ severalfold. On the 67 that all three have, the median errors are 25% in r²SCAN+rVV10, 26% in PBEsol and 19% in RPBE.", "Against 26 measured adsorption energies of metal atoms, nearly all on metals, r²SCAN+rVV10's median error is 26% (0.53 eV; always guessing the measured median gives 15%), and it binds too strongly in 21. That misses our mark of 10%.", "A harder search from other starts, begun on another potential, was made for 24 random cases of this sort. It changed none of 31 barriers by over 0.03 eV, and 2 more had a value in only one of the searches. Rearranged structures are only met by chance, and it met one over 0.1 eV below the usual search's lowest in 1 of those cases. In one its lowest site was 1.6 eV (20%) higher.", "In 15 random cases on flat metals, two more layers with a finer k-mesh and more vacuum changed barriers by a mean of 0.01 eV (2% of their mean size) and at most 0.03 eV, and adsorption energies by a mean of 0.04 eV (1% or less of their mean size) and at most 0.14 eV. In 1 case the larger cell gave no barrier. In one more the two cells' lowest sites were unlike structures, 2.8 eV apart.", "In 11 random cases on flat metals, a wider cell changed barriers by a mean of 0.01 eV (3% of their mean size) and at most 0.07 eV, and adsorption energies by a mean of 0.04 eV (1% of their mean size) and at most 0.11 eV. In one more the two cells' lowest sites were unlike structures, 1.1 eV apart."], "meanings": "An adsorption energy is from the clean slab and the free atom, and is negative where the atom binds. A barrier for hopping is the highest saddle on the lowest route that was found from the adatom's lowest site to a copy of it, less that site's energy. A structure counts as rearranged, and not as a site, if an atom of the slab has left its place, or if the adatom lies over 2 Å below where it would touch the slab from above (by covalent radii). In an exchange the adatom takes a surface atom's place, and that atom becomes the adatom. Its barrier also counts from the lowest site.", "energies_eV": {"barrier for hopping, in the easiest direction": {"r²SCAN+rVV10": 0.7, "PBEsol": 0.901, "RPBE": 0.693}, "barrier for exchange with a surface atom": {"r²SCAN+rVV10": 0.674, "PBEsol": 0.53, "RPBE": 0.473}, "adsorption energy": {"r²SCAN+rVV10": -3.562, "PBEsol": -3.953, "RPBE": -2.683}, "energy after an exchange, from the adatom's lowest site": {"r²SCAN+rVV10": -1.075}}, "agreement_between_methods": ["The barrier for hopping spans 0.208 eV among these 3 methods, or 27% of their mean size.", "The adsorption energy spans 1.270 eV among these 3 methods, or 37% of their mean size.", "Of the easiest hop and exchange, exchange is lower in r²SCAN+rVV10, PBEsol and RPBE.", "They agree on the sign of each energy that more than one of them gives."], "rates_per_second": {"about": "At 25, 100, 250 and 400 °C, for crossing one copy of that saddle from the site that its barrier counts from, by transition-state theory with no tunnelling or recrossing. Every method takes r²SCAN+rVV10's prefactors, which treat the adatom alone, on a held slab, as a quantum harmonic oscillator. The prefactors haven't been checked against measurements, and an error of 0.1 eV in a barrier changes a rate 49-fold at 25 °C and 5.6-fold at 400 °C.", "hopping, in the easiest direction": {"prefactor": "2.4e12, 2.4e12, 2.4e12, 2.4e12 (from vibrations of 2.4, 2.4 and 3.3 THz at the site, and 2.3 and 3.5 THz across the saddle)", "r²SCAN+rVV10": "3.6e0, 8.5e2, 4.3e5, 1.4e7", "PBEsol": "1.4e-3, 1.6e0, 5.0e3, 4.3e5", "RPBE": "4.7e0, 1.1e3, 5.1e5, 1.6e7", "fastest_over_slowest": "3.3e3, 6.4e2, 1.0e2, 36"}, "exchange with a surface atom": {"prefactor": "2.4e12, 2.4e12, 2.4e12, 2.4e12 (assumed to be that for hopping in the easiest direction, so these rates may be tenfold off or more)", "r²SCAN+rVV10": "9.8e0, 1.9e3, 7.7e5, 2.2e7", "PBEsol": "2.7e3, 1.7e5, 1.9e7, 2.6e8", "RPBE": "2.4e4, 9.9e5, 6.7e7, 6.9e8", "fastest_over_slowest": "2.5e3, 5.2e2, 86, 32"}}, "routes_in_r²SCAN+rVV10": {"barrier for hopping, in the easiest direction": "Routes of this height span the whole plane. On the corrected potential one of them has 1 move, of 2.5 Å, and advances by (0.0, 2.5) Å.", "barrier for exchange with a surface atom": "On the corrected potential the Cu atom that is pushed out ends 3.6 Å from where the adatom was."}, "sites_and_saddles_in_r²SCAN+rVV10": {"lowest site": {"place": "a fourfold hollow", "nearest_neighbours_A": "1 Cu at 2.48, 3 Cu at 2.49", "height_over_the_clean_slab's_outermost_atom_A": 1.73, "most_displaced_atom_of_the_slab": "Cu, by 0.07 Å", "adatom's_Bader_charge_e": 0.06, "adatom's_Hirshfeld_moment_muB": 3.64, "cell's_moment_muB": 4.12, "change_in_the_work_function_eV": -0.18, "atoms_around_the_adatom_A": "Re 0.00 0.00 0.00; Cu 1.28 1.29 -1.69; Cu 1.28 -1.30 -1.69; Cu -1.30 1.29 -1.68; Cu -1.30 -1.30 -1.68; Cu -0.01 0.00 -3.47"}, "saddle of the hop": {"energy_over_the_lowest_site_eV": 0.7, "place": "a bridge", "nearest_neighbours_A": "2 Cu at 2.40", "height_over_the_clean_slab's_outermost_atom_A": 1.91, "most_displaced_atom_of_the_slab": "Cu, by 0.12 Å", "adatom's_Bader_charge_e": 0.13, "adatom's_Hirshfeld_moment_muB": 4.18, "cell's_moment_muB": 4.46, "change_in_the_work_function_eV": -0.24, "adatom's_rough_share_of_the_motion_along_the_path": 0.92, "atoms_around_the_adatom_A": "Re 0.00 0.00 0.00; Cu 1.35 0.00 -1.98; Cu -1.35 0.00 -1.98; Cu -1.25 -2.47 -1.85; Cu 1.25 -2.47 -1.85; Cu 1.25 2.47 -1.85; Cu -1.25 2.47 -1.85; Cu 0.00 -1.26 -3.68; Cu 0.00 1.27 -3.68"}, "saddle of the exchange": {"energy_over_the_lowest_site_eV": 0.674, "nearest_neighbours_A": "2 Cu at 2.38, 1 Cu at 2.39, 1 Cu at 2.54, 1 Cu at 2.84", "height_over_the_clean_slab's_outermost_atom_A": 1.2, "most_displaced_atom_of_the_slab": "Cu, by 1.34 Å, with its neighbours 2 Cu at 2.27, 1 Re at 2.39, 2 Cu at 2.54 Å", "adatom's_Bader_charge_e": 0.08, "adatom's_Hirshfeld_moment_muB": 2.93, "cell's_moment_muB": 3.35, "change_in_the_work_function_eV": 0.04, "adatom's_rough_share_of_the_motion_along_the_path": 0.28, "atoms_around_the_adatom_A": "Re 0.00 0.00 0.00; Cu -1.04 1.77 -1.20; Cu 1.77 -1.04 -1.20; Cu -1.66 -1.67 -0.40; Cu 1.60 1.60 -1.15; Cu 0.30 0.29 -2.80; Cu -2.19 0.35 -2.89; Cu 0.36 -2.19 -2.89; Cu -3.60 -0.80 -1.20; Cu -0.80 -3.60 -1.20; Cu -3.48 1.67 -1.21; Cu 1.67 -3.49 -1.21; Cu 0.35 2.84 -2.95; Cu 2.84 0.34 -2.95; Cu -2.13 -2.13 -2.85"}, "end of the exchange": {"energy_over_the_lowest_site_eV": -1.075, "nearest_neighbours_A": "1 Cu at 2.44, 2 Cu at 2.53, 2 Cu at 2.56, 2 Cu at 2.57, 2 Cu at 2.58", "height_over_the_clean_slab's_outermost_atom_A": 0.1, "most_displaced_atom_of_the_slab": "Cu, by 2.49 Å, with its neighbours 1 Cu at 2.41, 2 Cu at 2.44, 1 Re at 2.44 Å", "place": "in the place of the atom that it pushed out", "adatom's_Bader_charge_e": 0.05, "adatom's_Hirshfeld_moment_muB": 1.6, "cell's_moment_muB": 2.26, "change_in_the_work_function_eV": -0.08, "atoms_around_the_adatom_A": "Re 0.00 0.00 0.00; Cu -1.31 -1.31 1.59; Cu 2.53 -0.01 -0.08; Cu -0.01 2.53 -0.08; Cu 1.25 -1.28 -1.83; Cu -1.28 1.25 -1.83; Cu -1.27 -1.27 -1.83; Cu 1.26 1.26 -1.85; Cu -2.58 0.00 -0.03; Cu 0.00 -2.58 -0.03; Cu 2.49 2.49 -0.08; Cu 2.50 -2.52 -0.07; Cu -2.52 2.50 -0.07; Cu -2.55 -2.55 -0.06; Cu -0.01 -0.01 -3.62"}}, "clean_surface": {"work_function_eV": {"r²SCAN+rVV10": 4.6, "PBEsol": 4.63, "RPBE": 4.31}, "top_layer's_d_band_centre_from_the_Fermi_level_eV": {"r²SCAN+rVV10": {"Cu": -2.51}}}, "free_atom": {"moment_muB": {"r²SCAN+rVV10": 5.0, "PBEsol": 5.0, "RPBE": 5.0}}, "notes_on_the_results": {"doubts": ["The methods give the adatom unlike spins at its lowest site, with 3.6 μB in r²SCAN+rVV10, 2.6 μB in PBEsol and 3.3 μB in RPBE."]}, "run_times": ["r²SCAN+rVV10 relaxation of a bulk metal in the DFT code (1 atoms): 8 s on 8 vCPUs (AMD EPYC).", "r²SCAN+rVV10 relaxation of a clean slab (80 atoms): 375 s on 16 vCPUs (AMD EPYC).", "search for sites and paths on the learned potential PET-MAD-S v1.6.0 (81 atoms): 167 s on 8 vCPUs (AMD EPYC).", "r²SCAN+rVV10 single points that steer the search in the DFT code, 5 runs (81 atoms): 12 to 16 s each on one H100.", "search for sites and paths on the learned potential PET-OMat-S v1.0.0, corrected to the DFT points so far, 3 runs (81 atoms): 119 to 211 s each on 8 vCPUs (AMD EPYC, Intel Xeon).", "r²SCAN+rVV10 points that settle a minimum, and its search for lower states, in the DFT code, 2 runs (81 atoms): 32 to 45 s each on one H100.", "r²SCAN+rVV10 points that settle a saddle, and its search for lower states, in the DFT code, 2 runs (81 atoms): 39 to 46 s each on one H100.", "r²SCAN+rVV10 single point of a clean slab, with the search for lower states, in the DFT code (80 atoms): 395 s on 16 vCPUs (AMD EPYC).", "r²SCAN+rVV10 states of a free atom in the DFT code (1 atoms): 34 s on 8 vCPUs (AMD EPYC).", "r²SCAN+rVV10 single points for the adatom's vibrations in the DFT code, 2 runs (81 atoms): 35 to 36 s each on one H100.", "PBEsol relaxation of a bulk metal in the DFT code (1 atoms): 7 s on 8 vCPUs (AMD EPYC).", "PBEsol relaxation of a clean slab, 2 runs (80 atoms): 21 to 191 s each on 16 vCPUs (AMD EPYC).", "PBEsol single point of a clean slab, with the search for lower states, in the DFT code (80 atoms): 195 s on 16 vCPUs (AMD EPYC).", "PBEsol states of a free atom in the DFT code (1 atoms): 11 s on 8 vCPUs (AMD EPYC).", "PBEsol points that settle a minimum, and its search for lower states, in the DFT code (81 atoms): 112 s on one H100.", "PBEsol points that settle a saddle, and its search for lower states, in the DFT code, 2 runs (81 atoms): 34 to 51 s each on one H100.", "RPBE relaxation of a bulk metal in the DFT code (1 atoms): 6 s on 8 vCPUs (AMD EPYC).", "RPBE relaxation of a clean slab, 2 runs (80 atoms): 19 to 221 s each on 16 vCPUs (AMD EPYC).", "RPBE single point of a clean slab, with the search for lower states, in the DFT code (80 atoms): 235 s on 16 vCPUs (AMD EPYC).", "RPBE states of a free atom in the DFT code (1 atoms): 10 s on 8 vCPUs (AMD EPYC).", "RPBE points that settle a minimum, and its search for lower states, in the DFT code (81 atoms): 29 s on one H100.", "RPBE points that settle a saddle, and its search for lower states, in the DFT code, 2 runs (81 atoms): 39 to 57 s each on one H100."]}